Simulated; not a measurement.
{"formula": "Ca2IrSi", "space_group": "Amm2", "property": "plasma frequency and Fermi velocity", "method": {"name": "r²SCAN", "program": "The DFT code and BoltzTraP2 26.3.1", "known_error": "In our tests on 28 metals, its plasma frequencies missed the measured ones by 13% in the median and were mostly too high, most of all in the magnets Fe and FeSn, at 1.7 and 2.6 times the measured."}, "notes": ["BoltzTraP2 interpolated the bands from 864 irreducible k-points. The sums over the Fermi surface are at 300 K, without spin–orbit coupling. The plasma frequency is Drude's, unscreened. All electrons are taken to have one mean free path λ, which isn't calculated. Correlations that make electrons heavier are left out."], "caution": "The crystal's structure or ground state is in some doubt; see the notes after the results.", "values": {"plasma_frequency_eV": 3.75, "rms_fermi_velocity_1e5_m_per_s": 5.43, "resistivity_times_mean_free_path_1e-16_ohm_m2": 20.6, "lowest_plasma_frequency_eV": 1.76, "highest_plasma_frequency_eV": 5.82, "resistivity_times_mean_free_path_along_best_axis_1e-16_ohm_m2": 9.17, "resistivity_times_mean_free_path_along_worst_axis_1e-16_ohm_m2": 87.9}, "structure": {"cell": {"a": 4.137, "b": 4.558, "c": 10.235}, "sites": [["Ca", "2a", 0, 0, 0], ["Ca", "2b", 0.5, 0, 0.29], ["Ir", "2a", 0, 0, 0.6955], ["Si", "2b", 0.5, 0, 0.5972]], "relaxed_in": "r²SCAN", "starting_structure": "a calculated one from the Alexandria database"}, "ground_state": {"method": "r²SCAN", "program": "dft", "energy_above_hull_meV_per_atom": 79, "magnetic_order": "none"}, "notes_on_the_results": {"notes": ["The plasma frequency is 5.82 eV along a, 2.29 along b and 1.76 along c, with a root mean square of 3.75. On their own k-mesh, these sums have 0.44 states per eV and atom at the Fermi level.", "The resistivity times λ is 9.17 × 10⁻¹⁶ Ω m² along a, 39.6 along b and 87.9 along c, with a harmonic mean of 20.6.", "The remaining notes are on the crystal's structure and ground state.", "Another structure of this formula, one from Alexandria in space group R3m, lies 35 meV per atom below the crystal."]}, "run_times": {"this_property": ["r²SCAN single point with band energies, 4 runs (4 atoms, 480 k-points): from 24 s (bands at 137 k-points) to 39 s (bands at 320 k-points) on 4 vCPUs (Intel Xeon), summing to 2.0 min.", "r²SCAN single point with band energies (4 atoms, 480 k-points, bands at 864 k-points): 14 s on 16 vCPUs (Intel Xeon).", "BoltzTraP2, band interpolation and Boltzmann transport, 3 runs (4 atoms): from 5 s (3 bands, 137 irreducible k-points) to 8 s (4 bands, 864 irreducible k-points) on 4 vCPUs (AMD EPYC), summing to 18 s.", "Together these used 13 vCPU-minutes."]}}